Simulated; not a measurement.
{"formula": "Sc2NiAl3", "space_group": "P6_3/mmc", "property": "Bader charges", "method": {"name": "r²SCAN, with Bader's analysis of the density", "program": "our DFT code", "known_error": "In our tests on over 100 crystals, our DFT code's and VASP's mean charges of an element differed by 0.01 e in the median, and by about 0.3 e at most, in perchlorates, where our DFT code's match a calculation with all the electrons."}, "notes": ["A Bader charge is not an oxidation state: in a salt it's usually smaller, and in an alloy it also counts how the atoms share the space.", "Our own script averages the atoms' charges, and gives any maximum of the density on a bond between two like atoms of a non-metal or metalloid to those atoms.", "Electrons between the atoms, as in an electride, count as an atom's unless the density has a maximum there."], "caution": "The crystal's structure or ground state is in some doubt; see the notes after the results.", "values": {"mean_charges_e": {"Sc": 1.4, "Ni": -2.41, "Al": -0.13}, "mean_basin_volumes_Å3": {"Sc": 12.2, "Ni": 24.3, "Al": 17.0}}, "structure": {"cell": {"a": 5.289, "c": 8.227}, "sites": [["Sc", "4f", "1/3", "2/3", 0.0616], ["Ni", "2a", 0, 0, 0], ["Al", "6h", 0.8344, 0.6688, 0.25]], "relaxed_in": "r²SCAN", "starting_structure": "a calculated one from the Alexandria database"}, "ground_state": {"method": "r²SCAN", "program": "our DFT code", "energy_above_hull_meV_per_atom": 13, "magnetic_order": "ferromagnetic", "kind_of_order_is_decided_in_this_method": false}, "notes_on_the_results": {"notes": ["The remaining notes are on the crystal's structure and ground state.", "The magnetic order is undecided, since the lowest states are too close to rank with confidence. DFT often gives a metal weak moments that the real one lacks, so this one's may not be real."]}, "run_times": {"this_property": ["Our DFT code, r²SCAN single point with Bader charges, 2 runs (12 atoms, 600 k-points, spin-polarised): 33 to 50 s each on 16 vCPUs."]}}